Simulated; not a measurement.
{"formula": "Sr2MgAu4Zn3", "space_group": "P-4m2", "property": "Mössbauer parameters", "of": {"nucleus": "197Au"}, "method": {"name": "r²SCAN", "program": "dft", "known_error": "Those of linear gold(I) were 11 to 38% too small, and those of square-planar gold(III) up to 1.9 mm/s off, most of all where the measured one is near zero."}, "notes": ["Spin–orbit coupling is left out, which can move the gradients at and beside Au. In our tests it moved some heavy elements' by next to nothing, and Bi's in Bi₂Se₃ by over half.", "The line was fitted to shifts from −1.47 to +2.45 mm/s, so one outside that range may be further off."], "values": {"sites": {"Au1": {"isomer_shift_mm_per_s": null, "quadrupole_splitting_mm_per_s": 1.48, "Vzz_1e21_V_per_m2": 13.9, "asymmetry": 0, "Vzz_axis": "along c"}, "Au2": {"isomer_shift_mm_per_s": null, "quadrupole_splitting_mm_per_s": 1.53, "Vzz_1e21_V_per_m2": 14.4, "asymmetry": 0, "Vzz_axis": "along c"}, "Au3": {"isomer_shift_mm_per_s": null, "quadrupole_splitting_mm_per_s": -1.41, "Vzz_1e21_V_per_m2": -12.1, "asymmetry": 0.78, "Vzz_axis": "along c (towards a neighbouring Zn)"}}}, "structure": {"cell": {"a": 4.517, "c": 10.703}, "sites": [["Sr", "2g", 0, 0.5, 0.2641], ["Mg", "1a", 0, 0, 0], ["Au", "1c", 0.5, 0.5, 0.5], ["Au", "1d", 0, 0, 0.5], ["Au", "2g", 0, 0.5, 0.8619], ["Zn", "1b", 0.5, 0.5, 0], ["Zn", "2g", 0, 0.5, 0.622]], "relaxed_in": "r²SCAN", "starting_structure": "a calculated one from the Alexandria database"}, "ground_state": {"method": "r²SCAN", "program": "dft", "energy_above_hull_meV_per_atom": 21, "magnetic_order": "none"}, "notes_on_the_results": {"notes": ["The parameters are for atoms at rest. Velocities are for the γ ray of 77.3 keV. The splitting has the sign of eQVzz, for the ground level's tabulated quadrupole moment Q of +547 mb (Stone, IAEA, INDC(NDS)-0833, 2021). A site's number counts its element's sites in the structure's order.", "At Au1 the isomer shift comes out as +4.47 mm/s.", "At Au2 the isomer shift comes out as +4.47 mm/s.", "At Au3 the isomer shift comes out as +5.70 mm/s.", "By Löwdin's projections in the DFT code, Au1's d orbitals hold 9.76 electrons, and dxy + dx²−y² − (dxz + dyz)/2 − dz² is +0.01, with z along the axis of Vzz; Au2's d orbitals hold 9.76 electrons, and dxy + dx²−y² − (dxz + dyz)/2 − dz² is +0.01, with z along the axis of Vzz; Au3's d orbitals hold 9.78 electrons, and dxy + dx²−y² − (dxz + dyz)/2 − dz² is +0.01, with z along the axis of Vzz. These counts move charge from anions to cations, so they compare only between sites with like neighbours, and to about 0.03 electron. A positive imbalance makes Vzz more positive, but uneven p orbitals, which aren't counted, often outweigh it.", "The isomer shift is against a source in Pt, from the density at the nucleus by a straight line that is fitted to the measured shifts of 12 sites. It misses those by nearly a fifth of their range, so the shift isn't given as a value."]}, "run_times": {"this_property": ["r²SCAN single point with electric field gradients (10 atoms, 1,800 k-points): 86 s on 4 vCPUs (Intel Xeon).", "r²SCAN single point with electric field gradients on a coarser k-mesh as a check (10 atoms, 800 k-points): 56 s on 4 vCPUs (Intel Xeon).", "r²SCAN single point (10 atoms, 384 k-points): 46 s on 4 vCPUs (AMD EPYC).", "Together these used 13 vCPU-minutes."]}}